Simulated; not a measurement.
{"formula": "C6H14AgClN2O4", "space_group": "P2_1/m", "property": "large polarons", "method": {"name": "r²SCAN+rVV10, by Fröhlich's model and Feynman's solution of it, from the band masses, the Born charges and the vibrations at Γ, with the response to a field in r²SCAN", "program": "dft", "known_error": "In our tests on six simple semiconductors and halides, the electrons' coupling lay within 20% of the value that follows from measurements in five (listed by Devreese, arXiv:cond-mat/0004497) and was half of it in CuCl (whose measured phonon we took from memory), and holes, edges of d or f bands and compounds of Pb, Bi or Po weren't tested."}, "notes": ["Masses are in electron masses, at the polar phonons' energy from each band edge, and α is the Fröhlich coupling. The model leaves out short-range forces, which can trap a carrier whatever its α.", "Here k is in the reciprocal vectors of the cell that is given.", "The remaining notes are on the crystal's structure and ground state.", "r²SCAN+rVV10 puts Cu's and Ag's filled d levels too high, so such a compound's gap is typically 0.6 to 1.1 eV too narrow, and can close."], "caution": "Some of these results are doubtful; see the notes after them.", "structure": {"cell": {"a": 6.211, "b": 9.758, "c": 8.314, "beta": 107.01}, "sites": [["Ag", "2a", 0, 0, 0], ["C", "2e", 0.2537, 0.25, 0.2554], ["C", "2e", 0.6882, 0.25, 0.1935], ["C", "4f", 0.3947, 0.1204, 0.2828], ["C", "4f", 0.4544, 0.6205, 0.8316], ["O", "2e", 0.0982, 0.25, 0.8217], ["O", "2e", 0.4313, 0.25, 0.7361], ["O", "4f", 0.1084, 0.1281, 0.5782], ["N", "4f", 0.2416, 0.0002, 0.2455], ["H", "2e", 0.1428, 0.25, 0.3351], ["H", "2e", 0.148, 0.25, 0.1238], ["H", "2e", 0.7882, 0.25, 0.1049], ["H", "2e", 0.8068, 0.25, 0.3202], ["H", "4f", 0.1535, 0.5062, 0.3314], ["H", "4f", 0.3352, 0.5872, 0.2577], ["H", "4f", 0.3464, 0.5297, 0.8078], ["H", "4f", 0.438, 0.1157, 0.038], ["H", "4f", 0.4991, 0.115, 0.4147], ["Cl", "2e", 0.1858, 0.25, 0.678]], "relaxed_in": "r²SCAN+rVV10", "starting_structure": "a measured one from the Crystallography Open Database"}, "values": {"electron_frohlich_coupling": null, "electron_polaron_binding_meV": null, "electron_polaron_mass_m_e": null, "hole_frohlich_coupling": null, "hole_polaron_binding_meV": null, "hole_polaron_mass_m_e": null, "mean_longitudinal_polar_phonon_meV": null}, "ground_state": {"method": "r²SCAN+rVV10", "program": "dft", "energy_above_hull_meV_per_atom": 445, "magnetic_order": "none"}, "notes_on_the_results": {"notes": ["A polar vibration is so soft that the coupling depends on small errors in the forces. The lowest polar one lies at 26 cm⁻¹, and its kinetic energy is 59% Ag, 19% C and 14% N. Adding (2.5 meV)² to the square of each vibration's energy changes the coupling by more than our limit of 8%.", "ε∞ is 2.65 and ε₀ is 4.46, and 1/ε∞ − 1/ε₀, as a mean over directions, is 0.152. The longitudinal polar modes that screen most lie between 6 and 137 meV. One mean stands for them only roughly. Of all this, only ε∞ counts as a value.", "Electrons, at a point near k = (0.24, 0, 0.13): the conductivity mass is 1.3, and α uses ⟨√m⟩² = 1.4. Summed over the polar modes, α is 5.65, and with a mean phonon of 18 meV the length √(ħ/2mω) is 12.4 Å. The polaron is bound by 113 meV, and its mass is 9.5. The polaron's binding and mass are unsure, since so strongly coupled a carrier may well trap itself and hop, which a large polaron's model doesn't describe. None of these numbers for the electrons counts as a value, since they rest on that soft vibration.", "Holes, at the zone-boundary point k = (0.5, 0, −0.5): the conductivity mass is 4.6, and α uses ⟨√m⟩² = 6.0. Summed over the polar modes, α is 11.91, and with a mean phonon of 18 meV the length √(ħ/2mω) is 5.9 Å. The polaron is bound by 324 meV, and its mass is 6500. With the band's anisotropy, the coupling is taken to add to the polaron's mass as α = 17.09 would in a round band. By direction and band, the masses run from about 2.4 to 58 or more, so one mass stands for them only roughly. The polaron's binding and mass are unsure, since so strongly coupled a carrier may well trap itself and hop, which a large polaron's model doesn't describe. None of these numbers for the holes counts as a value, since they rest on that soft vibration.", "The lowest vibration at Γ, at 26 cm⁻¹, is too near zero to tell whether the crystal would distort.", "The remaining notes are on the crystal's structure and ground state.", "Its volume ends 5% smaller than in the measured structure from which it began. The calculation leaves out thermal and zero-point expansion."]}, "run_times": {"this_property": ["r²SCAN+rVV10 finite-difference Γ-point phonons with their ground state (56 atoms, 20 k-points): 16 min on 16 vCPUs (Intel Xeon).", "r²SCAN DFPT permittivity and Born charges with their ground state (56 atoms, 20 k-points, further k-points of its own for the field's response): 32 s on 16 vCPUs (Intel Xeon).", "r²SCAN+rVV10 single point with band energies, 3 runs (56 atoms, 20 k-points): from 6 s (bands at 1 k-point) to 57 s (bands at 197 k-points) on 16 vCPUs (Intel Xeon), summing to 98 s.", "Together these used 4.9 vCPU-hours."]}}